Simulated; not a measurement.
{"formula": "BaSrCu4Si2", "space_group": "P-6m2", "property": "plasma frequency and Fermi velocity", "method": {"name": "r²SCAN", "program": "The DFT code and BoltzTraP2 26.3.1", "known_error": "In our tests on 28 metals, its plasma frequencies missed the measured ones by 13% in the median and were mostly too high, most of all in the magnets Fe and FeSn, at 1.7 and 2.6 times the measured."}, "notes": ["BoltzTraP2 interpolated the bands from 4719 irreducible k-points. The sums over the Fermi surface are at 300 K, without spin–orbit coupling. The plasma frequency is Drude's, unscreened. All electrons are taken to have one mean free path λ, which isn't calculated. Correlations that make electrons heavier are left out."], "structure": {"cell": {"a": 4.145, "c": 10.962}, "sites": [["Ba", "1a", 0, 0, 0], ["Sr", "1d", "1/3", "2/3", 0.5], ["Cu", "2g", 0, 0, 0.29], ["Cu", "2h", "1/3", "2/3", 0.2274], ["Si", "2i", "2/3", "1/3", 0.2586]], "relaxed_in": "r²SCAN", "starting_structure": "a calculated one from the Open Quantum Materials Database"}, "values": {"plasma_frequency_eV": 4.41, "rms_fermi_velocity_1e5_m_per_s": 6.11, "resistivity_times_mean_free_path_1e-16_ohm_m2": 17.6, "lowest_plasma_frequency_eV": 2.63, "highest_plasma_frequency_eV": 5.08, "resistivity_times_mean_free_path_along_best_axis_1e-16_ohm_m2": 14.3, "resistivity_times_mean_free_path_along_worst_axis_1e-16_ohm_m2": 32.7}, "ground_state": {"method": "r²SCAN", "program": "dft", "energy_above_hull_meV_per_atom": 6, "magnetic_order": "none"}, "notes_on_the_results": {"notes": ["The plasma frequency is 5.08 eV in the ab plane and 2.63 along c, with a root mean square of 4.41. On their own k-mesh, these sums have 0.41 states per eV and atom at the Fermi level.", "The resistivity times λ is 14.3 × 10⁻¹⁶ Ω m² in the ab plane and 32.7 along c, with a harmonic mean of 17.6."]}, "run_times": {"this_property": ["r²SCAN single point with band energies, 2 runs (8 atoms, 400 k-points): 22 s (bands at 48 k-points) and 37 s (bands at 120 k-points) on 4 vCPUs (AMD EPYC).", "r²SCAN single point with band energies, 13 runs (8 atoms, 400 k-points): from 12 s (bands at 260 k-points) to 30 s (bands at 1,180 k-points) on 16 vCPUs, summing to 4.8 min.", "BoltzTraP2, band interpolation and Boltzmann transport, 5 runs (8 atoms, 7 bands): from 7 s (48 irreducible k-points) to 26 s (1,656 irreducible k-points) on 4 vCPUs (AMD EPYC), summing to 60 s.", "BoltzTraP2, band interpolation and Boltzmann transport (8 atoms, 7 bands, 4,719 irreducible k-points): 2.7 min on 32 vCPUs (AMD EPYC).", "Together these used 2.8 vCPU-hours."]}}